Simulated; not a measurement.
{"formula": "Ba3Fe2SnO9", "space_group": "P-3m1", "property": "Bader charges", "method": {"name": "r²SCAN+U (U = 2.5 eV on Fe), with Bader's analysis of the density", "program": "our DFT code", "known_error": "In our tests on over 100 crystals, our DFT code's and VASP's mean charges of an element differed by 0.01 e in the median, and by about 0.3 e at most, in perchlorates, where our DFT code's match a calculation with all the electrons."}, "notes": ["Sites are numbered by element in the order of the structure's list, and are given only where an element's atoms differ by 0.05 e or more.", "A Bader charge is not an oxidation state: in a salt it's usually smaller, and in an alloy it also counts how the atoms share the space.", "Our own script averages the atoms' charges, and gives any maximum of the density on a bond between two like atoms of a non-metal or metalloid to those atoms.", "Electrons between the atoms, as in an electride, count as an atom's unless the density has a maximum there.", "The values leave out spin–orbit coupling.", "The remaining notes are on the crystal's structure and ground state.", "r²SCAN+U can choose the wrong magnetic order, or give one to a crystal that really has none."], "caution": "The crystal's structure or ground state is in some doubt; see the notes after the results.", "values": {"mean_charges_e": {"Ba": 1.58, "Fe": 1.95, "Sn": 2.53, "O": -1.24}, "charges_of_unlike_sites_e": {"O1": -1.16, "O2": -1.28}, "mean_basin_volumes_Å3": {"Ba": 20.5, "Fe": 7.2, "Sn": 9.6, "O": 12.2}}, "structure": {"cell": {"a": 5.692, "c": 6.957}, "sites": [["Ba", "1a", 0, 0, 0], ["Ba", "2d", "1/3", "2/3", 0.3288], ["Fe", "2d", "1/3", "2/3", 0.8351], ["Sn", "1b", 0, 0, 0.5], ["O", "3e", 0.5, 0, 0], ["O", "6i", 0.1706, 0.8294, 0.6725]], "relaxed_in": "r²SCAN+U (U = 2.5 eV on Fe)", "starting_structure": "a calculated one from the Alexandria database"}, "ground_state": {"method": "r²SCAN+U", "program": "our DFT code", "energy_above_hull_meV_per_atom": 51, "magnetic_order": "ferromagnetic"}, "notes_on_the_results": {"notes": ["The remaining notes are on the crystal's structure and ground state.", "The ground state's Fermi level lies about 1.4 eV below a gap of about 0.4 eV, with 2 holes between them for every 15 atoms.", "The crystal comes out as a metal with its U, which suits insulators: a U favours moments, and an order of charges or orbitals that would open a gap can be missed."]}, "run_times": {"this_property": ["Our DFT code, r²SCAN+U single point with Bader charges (15 atoms, 486 k-points, spin-polarised): 34 s on 16 vCPUs (AMD EPYC)."]}}